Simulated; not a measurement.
{"formula": "K2Mn3Br2Cl6", "space_group": "R-3m", "property": "magnetic ground state among collinear orders", "method": {"name": "r²SCAN+U+rVV10 (U = 1.7 eV on Mn)", "program": "dft", "known_error": "On oxides and halides with a U in our tests, it told rightly whether a magnet has a net moment or is an antiferromagnet in 158 of 184, missed measured ordered moments by 0.3 μB on average, and gave an order to 10 of 11 that really have none. Its competing phases and elements may have used any of our builds. Put on one zero, their energies agreed within 0.13 meV per atom in nine of ten, but about one magnetic run in fifty ended in another state."}, "notes": ["The moments are spins alone, and a site's is that within a sphere whose radius is about 0.4 of its atom's shortest bond.", "In our tests on five chlorides and bromides, the gap in r²SCAN with a U was up to 1.5 eV too narrow."], "caution": "Some of these results are doubtful; see the notes after them.", "structure": {"cell": {"a": 7.633, "c": 21.09}, "sites": [["K", "6c", 0, 0, 0.3426], ["Mn", "9d", 0.5, 0, 0.5], ["Br", "6c", 0, 0, 0.0898], ["Cl", "18h", 0.1557, 0.8443, 0.2315]], "relaxed_in": "r²SCAN+U+rVV10 (U = 1.7 eV on Mn)", "starting_structure": "a calculated one, made by putting other elements into a structure from the Materials Project or the Crystallography Open Database and relaxing it with the learned potential PET-OMat"}, "values": {"magnetic_order": "antiferromagnetic", "kind_of_order_is_decided_in_this_method": false, "net_moment_μB_per_formula_unit": 0.0, "site_moments_μB": {"Mn": [4.5, -4.5], "Br": [0.07, -0.07], "Cl": [0.05, -0.05]}, "list_of_orders": [{"order": "the ground state's order (spins opposed in none of the Mn–Mn pairs at 3.82 Å, none at 6.61 Å and all at 7.37 Å)", "energy_meV_per_magnetic_atom": -0.3}, {"order": "parallel spins", "energy_meV_per_magnetic_atom": 0}, {"order": "spins opposed in 2/3 of the Mn–Mn pairs at 3.82 Å, 1/3 at 6.61 Å and 1/3 at 7.37 Å", "energy_meV_per_magnetic_atom": 0.3}, {"order": "spins opposed in 2/3 of the Mn–Mn pairs at 3.82 Å, 2/3 at 6.61 Å and 2/3 at 7.37 Å", "energy_meV_per_magnetic_atom": 0.8}]}, "ground_state": {"method": "r²SCAN+U+rVV10", "program": "dft", "energy_above_hull_meV_per_atom": 22}, "notes_on_the_results": {"notes": ["By their coarse meshes of k-points, the list's energies can be several meV off.", "The magnetic order is undecided, since the lowest states are too close to rank with confidence. One of them has a net moment of 15.0 μB per formula unit, and the values are for another. Spins are parallel out to 6.61 Å, and opposed in all of the Mn–Mn pairs at 7.37 Å and in none at 7.63 Å. The spins form alternating (001) layers, 7.0 Å apart.", "This is the lowest state found from five collinear starts. The list's distances and energies, per Mn, are from rougher runs with fewer k-points, on the structure relaxed from parallel spins. With the full k-points, and relaxed only where that promised a gain, this state lies 0.3 meV per Mn below parallel spins. Relaxing this order promised next to no gain, so its structure is the one to which the parallel start relaxed. The gap depends on the order: in r²SCAN+U+rVV10 and on the same k-points, another state, with a net moment of 15.0 μB per formula unit, has a gap that is 0.05 eV narrower. In the rougher runs, an opposed order at +0.3 meV per Mn has a gap in r²SCAN+U+rVV10 that is 0.15 eV wider than parallel spins'. The list leaves out further states, from +0.9 up."]}}